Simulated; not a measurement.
{"formula": "Hf(HPO4)2·H2O", "space_group": "P2_1/c", "property": "point defect", "of": {"defect": "O vacancy", "site_is_one_of": [["O", "4e", 0.0476, 0.0296, 0.9112], ["O", "4e", 0.0933, 0.2416, 0.7207], ["O", "4e", 0.1243, 0.1554, 0.5737], ["O", "4e", 0.138, 0.5642, 0.9068], ["O", "4e", 0.2719, 0.722, 0.7658], ["O", "4e", 0.3336, 0.5785, 0.5622], ["O", "4e", 0.3704, 0.1668, 0.908], ["O", "4e", 0.437, 0.0377, 0.5737], ["O", "4e", 0.4769, 0.2459, 0.7893]]}, "method": {"name": "HSE06 supercell at one k-point, with the atoms held where r²SCAN+rVV10 left them after a search in PBEsol, and corrected for its size", "program": "VASP 6.6.1, with our DFT code for the band gap and the permittivities, and pydefect 0.10.1 for the correction", "known_error": "Seven anion vacancies' levels were 0.5 eV from measured ones on average."}, "notes": ["The remaining notes are on the crystal's structure and ground state.", "The gap in r²SCAN+rVV10 is typically 20 to 30% too narrow, by our tests."], "caution": "Some of these results are doubtful; see the notes after them.", "structure": {"cell": {"a": 8.872, "b": 5.125, "c": 16.065, "beta": 111.76}, "sites": [["Hf", "4e", 0.2412, 0.2498, 0.4892], ["H", "4e", 0.16, 0.1012, 0.2437], ["H", "4e", 0.2073, 0.6189, 0.2508], ["H", "4e", 0.3251, 0.77, 0.3305], ["H", "4e", 0.4286, 0.7416, 0.7302], ["P", "4e", -0.0057, 0.7502, 0.3845], ["P", "4e", 0.4779, 0.757, 0.6074], ["O", "4e", 0.0476, 0.0296, 0.9112], ["O", "4e", 0.0933, 0.2416, 0.7207], ["O", "4e", 0.1243, 0.1554, 0.5737], ["O", "4e", 0.138, 0.5642, 0.9068], ["O", "4e", 0.2719, 0.722, 0.7658], ["O", "4e", 0.3336, 0.5785, 0.5622], ["O", "4e", 0.3704, 0.1668, 0.908], ["O", "4e", 0.437, 0.0377, 0.5737], ["O", "4e", 0.4769, 0.2459, 0.7893]], "relaxed_in": "r²SCAN+rVV10", "starting_structure": "a calculated one from the Materials Project"}, "values": {"host_band_gap_eV": 7.67, "stable_charges": [0], "further_charges_may_be_stable": true, "transition_levels": []}, "ground_state": {"method": "r²SCAN+rVV10", "program": "our DFT code", "energy_above_hull_meV_per_atom": 0, "magnetic_order": "none"}, "notes_on_the_results": {"notes": ["From another starting structure this defect rearranged the whole cell, so a lower form exists, its energies are upper limits, and its levels may be wrong.", "Charges from +2 to 0 were calculated, in a supercell of 128 atoms whose images lie 10.2 Å apart. There, at one mean-value k-point, away from Γ, VASP relaxed eight defect structures with PBEsol, and then, with r²SCAN+rVV10, the best at each charge that the defect held. A relaxation stops, often at its first step in the second functional, once it is predicted to gain under 4 meV more in the first or 8 meV in the second, and that gain is counted. One that runs out of steps may have up to 50 meV left. The size correction (after Kumagai and Oba) uses a static permittivity of 5.3 to 7.5 by axis. Of the nine sites that O has, only three were calculated.", "VASP then ran HSE06 on one of the defect's structures and on the perfect cell, with the atoms held. Those are the states that were stable in r²SCAN or might become so, and the hybrid hasn't tested any other charge. The valence-band top is the perfect cell's highest level, moved by r²SCAN's step from its k-point to the true top, and the gap of 7.7 eV is HSE06's by our DFT code. These values leave out spin–orbit coupling, which narrows the ground state's gap by 0.05 eV.", "The defect is neutral at every Fermi level, with no level found in the gap. No positive state was found to be stable in the gap. No negative state was found to be stable in the gap.", "Counting from the valence-band top, the study from r²SCAN+rVV10's energies, in the same gap, has no level in the gap.", "At a charge of 0, its 2 nearest H (at first 0.97 Å away) move by 0.4 to 0.8 Å inwards.", "At a charge of 0, HSE06 leaves a force of 0.8 eV/Å, net of any in the perfect cell, on an atom, so that state might gain up to some tenths of an eV by relaxing.", "It didn't settle on every site, so a lower one may have been missed. No run was made at a negative charge, since the search stops where PBEsol shows no level of the defect's own for more electrons, so such a state isn't ruled out.", "HSE06 often makes so wide a gap too narrow, by a few tenths of an eV or, in the widest, by over 2 eV, so levels may lie further from one edge or both than is given, and one just inside the true gap may be missed."]}, "run_times": {"this_property": ["Our DFT code, r²SCAN single point, 2 runs (64 atoms): 12 s (18 k-points) and 21 s (60 k-points) on 16 vCPUs (AMD EPYC).", "Our DFT code, r²SCAN single point with band energies, 3 runs (64 atoms): from 10 s (30 k-points, bands at 4 k-points) to 25 s (18 k-points, bands at 21 k-points) on 16 vCPUs (AMD EPYC), summing to 55 s.", "Our DFT code, HSE06 single point with band energies (64 atoms, 8 k-points, bands at 1 k-point): 4.8 min on 16 vCPUs (AMD EPYC).", "Our DFT code, r²SCAN DFPT Γ-point phonons, permittivity and Born charges with their ground state (64 atoms, 18 k-points): 85 min on 16 vCPUs (AMD EPYC).", "pydefect, finite-size charge corrections, 3 runs: 3 s each on 4 vCPUs (AMD EPYC), summing to 9 s.", "Its runs, timed or not, include those on the perfect crystal, and the semilocal search for the defect's structures."]}}